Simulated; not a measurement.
{"material": "amorphous SiO₂/largely crystalline HfO₂ with an oxide layer of 50% In and 50% Sr", "family": "dipole layers between amorphous silica and largely crystalline hafnia", "design": {"dopant": "Sr", "codopant": "In", "share": 50}, "added_cations_1e14_per_cm2": {"In": 3.63, "Sr": 3.63}, "method": "Learned potentials made this structure. NEP89 quenched the two films, and PET-MAD relaxed them, and then, with every mass set to 25 u, melted the middle of the stack at 5000 K, held it at 3200 K for 4.5 ps, cooled it to 1400 K in 9 ps and then to 100 K, and relaxed it. r²SCAN at 500 eV (PAW, Γ point, dipole correction) then relaxed it for up to 12 steps, towards 0.12 eV/Å. Atoms tagged 0 stayed where the potentials put them, and those tagged 2 moved as one body. The undoped stacks' and crystalline oxides' values were calculated beforehand in the DFT code, with the same PAW files. A threshold shift is the vacuum step of a blank, which is the same stack with a layer of HfO₂, less this stack's.", "check_against_measurements": "This method missed its check: for six elements, differences between mean shifts were 0.32 V off, where 0.25 was allowed and predicting no change gives 0.44. That supports a large change's direction, and not its size. The other quantities are unchecked. No measured shift was compared for In. Measured with Sr alone, in other stacks: the most negative of five caps of unknown dose (Kirsch et al., Applied Physics Letters, 2008), whose shifts were 0.25 to 0.6 V in size (Sivasubramani et al., VLSI Symposium 2007).", "limits": "There is no silicon channel, gate metal or fixed charge, and the layer was put at the interface by hand. The potentials have no explicit long-range electrostatics. PET-MAD's energies favour large dipoles more than r²SCAN's do, so it probably exaggerates differences between layers. The slab's free faces can set its gap. The melt's height is fixed by an assumed volume for each oxide, which the added thickness mostly repeats.", "note": "This is one small glass. Its step scatters from glass to glass by 0.6 to 1.2 V, depending on the layer, so only the mean of many is a prediction. A state's shares are as the DFT code divides it among the atoms, and another division would give other shares.", "zero_of_the_shifts": "The blank only adds HfO₂ to HfO₂, which should shift nothing, yet its vacuum step lies 0.26 ± 0.05 V from that of the stack with no layer, for an unknown cause. So the zero of these shifts is unsure by about that much, and those from the blank were mostly more negative than the measured ones.", "threshold_shift_of_all_cells_V": {"mean": -0.814, "standard_error": 0.07, "cells": 127, "mean_from_the_stack_with_no_layer": -0.549}, "r2SCAN": {"vacuum_step_hafnia_less_silica_eV": 0.066, "slab_gap_eV": 3.452, "highest_filled_state_shares": {"Si": 0.0, "O": 0.95, "Hf": 0.05, "In": 0.0, "Sr": 0.0}, "lowest_empty_state_shares": {"Si": 0.05, "O": 0.6, "Hf": 0.08, "In": 0.19, "Sr": 0.08}, "threshold_shift_V": -2.148, "largest_force_left_eV_per_angstrom": 1.359, "dopants": {"In": {"effective_coordination_number": 5.11, "oxygen_bond_angstrom": 2.131, "share_of_its_oxygens_on_Si": 0.44, "share_of_its_oxygens_on_Hf": 0.61}, "Sr": {"effective_coordination_number": 4.84, "oxygen_bond_angstrom": 2.496, "share_of_its_oxygens_on_Si": 0.72, "share_of_its_oxygens_on_Hf": 0.44}}, "Si_O_Si_bridges": 41, "oxygens_on_one_Si": 14, "O_O_bonds": 0}, "structure_from_the_learned_potentials": {"cell_angstrom": [10.5, 10.5, 29.0], "elements": "Si Si Si O O Si O Si O O O O O Si O Si O Si O O O Si O O Si O O O O O Si Si Si O Si Si O Si O O O O Si O Si O O O O O Si Si O O O Si Si O O O Si O O Si O O O O O O O O Hf O O O Hf O O O O O O O O O O O Hf Hf O O O O Hf O Hf Hf Hf Hf Hf O O O O Hf O Hf O Hf Hf O O O O Hf O O Hf O Hf Hf Hf O O Hf Hf O Hf Hf O O O O Hf O O O O O O O O O In In O Sr O O In O O O O In Sr O Sr Sr O O", "tags": "100000100111101010100010000011111100110000011010001111111110111101101000122212212212222111111221112121211212122211211122211221112212212111221221111111111111111111", "positions_angstrom": [[5.035, 6.022, 11.827], [4.351, 6.326, 8.899], [2.448, 8.462, 8.05], [2.838, 4.144, 6.21], [7.627, 9.33, 5.352], [5.653, 1.527, 7.8], [5.265, 0.688, 9.12], [7.677, 0.293, 6.047], [6.146, 0.677, 6.48], [1.02, 1.451, 11.794], [8.856, 5.569, 12.119], [4.032, 6.136, 10.5], [4.231, 5.592, 13.106], [7.079, 5.138, 6.153], [7.532, 10.009, 14.365], [1.261, 4.443, 6.46], [2.316, 3.533, 10.476], [0.442, 7.311, 6.401], [4.376, 9.287, 10.75], [1.574, 8.473, 6.667], [0.241, 3.421, 5.659], [9.214, 2.897, 5.975], [7.911, 3.646, 10.394], [8.537, 1.519, 5.316], [8.112, 7.9, 5.982], [5.745, 7.101, 8.741], [7.882, 7.853, 7.603], [10.353, 6.924, 7.852], [10.353, 3.553, 10.394], [0.18, 7.217, 13.056], [0.333, 7.186, 9.43], [9.413, 7.162, 12.123], [7.731, 5.098, 11.063], [1.062, 5.848, 10.09], [7.291, 6.694, 8.592], [4.309, 4.074, 6.889], [6.598, 10.005, 11.969], [7.673, 6.291, 16.135], [3.362, 9.729, 8.398], [4.557, 2.524, 7.201], [8.149, 4.062, 5.591], [8.451, 0.153, 7.465], [8.473, 1.536, 8.333], [9.814, 7.639, 10.577], [3.962, 10.444, 9.729], [7.405, 5.312, 7.744], [1.449, 8.354, 9.322], [3.285, 7.091, 7.964], [7.002, 2.208, 8.403], [9.685, 7.836, 5.548], [7.992, 9.603, 12.886], [9.152, 2.617, 10.909], [7.813, 6.327, 10.026], [3.191, 2.665, 12.85], [8.653, 2.41, 12.402], [3.416, 8.838, 14.581], [5.315, 8.966, 12.034], [8.952, 1.355, 9.872], [4.509, 9.13, 13.388], [4.376, 4.826, 8.323], [2.397, 2.18, 11.502], [6.196, 4.889, 11.589], [3.336, 1.152, 10.598], [1.085, 4.259, 9.681], [0.984, 4.418, 8.08], [5.781, 7.442, 11.874], [8.154, 8.002, 12.664], [9.368, 2.627, 7.573], [9.327, 10.266, 12.349], [7.318, 6.586, 5.418], [1.026, 5.926, 5.822], [5.529, 4.662, 5.963], [1.112, 9.93, 19.474], [3.705, 6.486, 21.861], [6.192, 1.239, 23.62], [3.705, 9.985, 21.863], [6.431, 3.013, 19.552], [6.235, 6.486, 21.664], [0.988, 6.482, 21.685], [5.106, 4.796, 19.926], [6.192, 4.737, 23.618], [3.393, 1.232, 23.681], [5.04, 1.299, 20.054], [8.632, 8.233, 23.684], [0.947, 4.732, 23.641], [6.192, 8.242, 23.614], [8.962, 2.979, 21.869], [5.189, 10.084, 18.121], [6.663, 9.896, 19.54], [3.97, 8.422, 18.05], [5.033, 8.125, 19.846], [10.298, 4.717, 20.068], [7.304, 6.093, 17.73], [6.234, 9.993, 21.66], [2.244, 6.483, 23.264], [2.323, 7.924, 19.13], [0.966, 6.511, 19.539], [8.995, 4.723, 18.27], [10.08, 1.23, 22.164], [8.982, 1.355, 18.253], [7.485, 9.984, 23.248], [2.814, 1.879, 16.579], [0.989, 9.984, 21.683], [5.025, 2.875, 18.028], [2.192, 4.685, 19.117], [2.244, 2.981, 23.264], [2.375, 10.06, 14.425], [10.077, 4.73, 22.166], [10.486, 8.292, 20.062], [7.485, 6.483, 23.251], [2.244, 9.983, 23.265], [8.962, 9.981, 21.867], [7.677, 4.797, 19.856], [7.577, 1.244, 19.783], [6.237, 2.982, 21.661], [1.078, 3.023, 19.591], [6.448, 6.09, 15.134], [0.87, 1.734, 14.73], [7.485, 2.98, 23.25], [3.392, 8.233, 23.68], [4.823, 4.735, 22.145], [2.474, 3.05, 14.83], [6.524, 6.516, 19.595], [0.989, 2.977, 21.682], [3.708, 2.984, 21.865], [8.607, 9.766, 16.014], [3.924, 1.184, 18.282], [1.156, 4.434, 14.483], [4.822, 8.237, 22.142], [4.825, 1.235, 22.144], [10.45, 9.507, 15.215], [0.948, 8.234, 23.641], [8.631, 4.73, 23.682], [0.027, 10.358, 17.863], [10.078, 8.233, 22.166], [7.579, 8.146, 19.817], [10.324, 1.212, 20.017], [2.334, 1.436, 19.496], [0.949, 1.234, 23.641], [8.635, 1.229, 23.683], [7.797, 3.055, 18.01], [8.962, 6.482, 21.872], [3.391, 4.734, 23.679], [4.193, 8.74, 15.98], [0.534, 0.126, 13.383], [3.93, 4.624, 18.023], [4.438, 6.542, 17.463], [9.374, 3.133, 14.725], [8.821, 5.105, 16.039], [2.6, 10.002, 17.886], [4.434, 6.196, 15.25], [3.62, 4.386, 15.878], [2.744, 7.343, 14.468], [10.349, 3.057, 18.016], [8.948, 1.258, 16.201], [1.356, 0.318, 16.267], [1.914, 5.708, 12.576], [10.406, 6.234, 17.931], [6.237, 2.079, 11.594], [0.278, 6.846, 15.518], [8.442, 7.704, 15.959], [7.882, 10.074, 17.888]]}, "structure_after_r2SCAN": {"cell_angstrom": [10.5, 10.5, 29.0], "elements": "Si Si Si O O Si O Si O O O O O Si O Si O Si O O O Si O O Si O O O O O Si Si Si O Si Si O Si O O O O Si O Si O O O O O Si Si O O O Si Si O O O Si O O Si O O O O O O O O Hf O O O Hf O O O O O O O O O O O Hf Hf O O O O Hf O Hf Hf Hf Hf Hf O O O O Hf O Hf O Hf Hf O O O O Hf O O Hf O Hf Hf Hf O O Hf Hf O Hf Hf O O O O Hf O O O O O O O O O In In O Sr O O In O O O O In Sr O Sr Sr O O", "tags": "100000100111101010100010000011111100110000011010001111111110111101101000122212212212222111111221112121211212122211211122211221112212212111221221111111111111111111", "positions_angstrom": [[4.959, 6.126, 11.943], [4.351, 6.326, 8.899], [2.448, 8.462, 8.05], [2.838, 4.144, 6.21], [7.627, 9.33, 5.352], [5.653, 1.527, 7.8], [5.324, 0.553, 9.017], [7.677, 0.293, 6.047], [6.146, 0.677, 6.48], [1.092, 1.678, 11.525], [8.846, 5.657, 12.181], [4.077, 6.216, 10.523], [4.077, 5.567, 13.155], [7.079, 5.138, 6.153], [7.539, 10.506, 13.952], [1.261, 4.443, 6.46], [2.327, 3.704, 10.394], [0.442, 7.311, 6.401], [4.241, 9.366, 10.779], [1.574, 8.473, 6.667], [0.241, 3.421, 5.659], [9.214, 2.897, 5.975], [7.779, 3.547, 10.799], [8.537, 1.519, 5.316], [8.112, 7.9, 5.982], [5.745, 7.101, 8.741], [7.882, 7.853, 7.603], [10.353, 6.924, 7.852], [10.22, 3.729, 10.291], [0.05, 7.471, 13.039], [0.282, 7.246, 9.402], [9.326, 7.276, 12.091], [7.691, 5.11, 11.176], [1.029, 5.936, 10.042], [7.291, 6.694, 8.592], [4.309, 4.074, 6.889], [6.686, 10.04, 11.629], [7.633, 7.076, 15.807], [3.362, 9.729, 8.398], [4.557, 2.524, 7.201], [8.149, 4.062, 5.591], [8.451, 0.153, 7.465], [8.473, 1.536, 8.333], [9.726, 7.666, 10.519], [3.977, 10.514, 9.677], [7.405, 5.312, 7.744], [1.424, 8.387, 9.314], [3.285, 7.091, 7.964], [7.002, 2.208, 8.403], [9.685, 7.836, 5.548], [8.039, 9.725, 12.615], [9.2, 2.641, 10.924], [7.798, 6.221, 10.012], [3.316, 2.805, 12.697], [9.139, 2.359, 12.517], [3.458, 9.515, 14.226], [5.297, 9.226, 11.99], [9.007, 1.418, 9.857], [4.776, 10.082, 13.32], [4.376, 4.826, 8.323], [2.518, 2.349, 11.348], [6.213, 5.129, 11.808], [3.349, 1.304, 10.383], [1.047, 4.344, 9.67], [0.984, 4.418, 8.08], [5.443, 7.647, 12.232], [8.039, 8.118, 12.553], [9.368, 2.627, 7.573], [9.43, 10.233, 12.125], [7.318, 6.586, 5.418], [1.026, 5.926, 5.822], [5.529, 4.662, 5.963], [0.78, 11.011, 19.155], [3.477, 7.358, 21.534], [5.965, 2.111, 23.293], [3.478, 10.857, 21.536], [6.218, 3.863, 19.241], [6.007, 7.358, 21.336], [0.76, 7.354, 21.357], [4.859, 5.605, 19.69], [5.964, 5.609, 23.29], [3.165, 2.104, 23.354], [4.845, 2.084, 19.734], [8.404, 9.106, 23.356], [0.719, 5.604, 23.313], [5.964, 9.114, 23.286], [8.734, 3.851, 21.542], [5.016, 10.906, 17.686], [6.415, 10.746, 19.211], [3.847, 9.126, 17.784], [4.731, 9.106, 19.623], [10.036, 5.544, 19.727], [7.323, 6.963, 17.407], [6.006, 10.865, 21.332], [2.016, 7.355, 22.937], [2.239, 8.041, 18.115], [0.793, 7.299, 19.178], [8.78, 5.558, 17.958], [9.852, 2.102, 21.836], [8.683, 2.241, 17.807], [7.257, 10.856, 22.921], [2.956, 2.496, 16.146], [0.761, 10.856, 21.356], [4.783, 3.735, 17.779], [1.96, 5.434, 18.888], [2.016, 3.853, 22.936], [2.354, 10.647, 14.19], [9.849, 5.602, 21.839], [10.531, 9.186, 19.644], [7.257, 7.355, 22.923], [2.016, 10.855, 22.937], [8.734, 10.854, 21.54], [7.397, 5.624, 19.501], [7.361, 2.106, 19.39], [6.009, 3.854, 21.334], [0.796, 3.878, 19.267], [6.365, 6.819, 14.866], [0.94, 2.438, 14.47], [7.257, 3.852, 22.922], [3.164, 9.105, 23.353], [4.596, 5.607, 21.817], [2.581, 3.737, 14.482], [6.247, 7.327, 19.191], [0.761, 3.849, 21.354], [3.48, 3.856, 21.538], [8.564, 10.509, 15.769], [3.767, 1.983, 17.998], [1.242, 5.028, 14.046], [4.594, 9.109, 21.815], [4.597, 2.107, 21.816], [10.41, 10.237, 14.989], [0.72, 9.106, 23.314], [8.403, 5.602, 23.354], [-0.186, 11.342, 17.402], [9.85, 9.105, 21.839], [7.281, 8.986, 19.424], [10.036, 2.082, 19.657], [2.074, 2.328, 19.093], [0.721, 2.107, 23.314], [8.407, 2.102, 23.355], [7.534, 3.916, 17.618], [8.734, 7.354, 21.544], [3.163, 5.606, 23.352], [4.001, 9.096, 15.714], [0.277, 0.799, 13.163], [3.711, 5.549, 17.866], [4.819, 7.327, 17.567], [9.559, 3.971, 14.51], [8.766, 5.896, 15.698], [2.39, 10.69, 17.803], [4.375, 6.883, 14.984], [3.333, 5.317, 15.802], [2.986, 8.044, 13.702], [10.121, 3.874, 17.617], [8.511, 2.041, 15.693], [1.413, 0.994, 15.956], [1.954, 6.432, 12.272], [10.147, 7.056, 17.642], [6.545, 1.835, 12.949], [0.333, 7.626, 15.398], [8.388, 8.487, 15.585], [7.739, 10.871, 17.576]]}, "run_times": ["melt and quench of 2 cells with the learned potential PET-MAD, 64 runs (162 atoms): 3,182 to 5,678 s each on 4 vCPUs (AMD EPYC, Intel Xeon).", "r²SCAN relaxation, 128 runs (162 atoms): 132 to 921 s each on 16 vCPUs (AMD EPYC, Intel Xeon).", "HSE06 single point, 4 runs (162 atoms): 503 to 770 s each on 16 vCPUs (AMD EPYC)."]}